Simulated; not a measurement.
{"formula": "Li3SbSe4", "space_group": "I-42m", "property": "electric field gradients and quadrupole couplings", "method": {"name": "r²SCAN+rVV10", "program": "dft", "known_error": "In our tests on 74 crystals, 83 quadrupole couplings of various elements lay typically 10% from the measured ones, and within 25% four times in five, though small ones can be far off."}, "notes": ["The gradients are for atoms at rest. Vzz is the tensor's principal value of largest size. A coupling is the size of eQVzz/h, for the isotope's tabulated quadrupole moment Q (Stone, IAEA, INDC(NDS)-0833, 2021). A site's number counts its element's sites in the structure's order.", "Spin–orbit coupling is left out, which can move the gradients at and beside Sb. In our tests it moved some heavy elements' by next to nothing, and Bi's in Bi₂Se₃ by over half.", "The remaining notes are on the crystal's structure and ground state.", "The gap in r²SCAN+rVV10 is typically 20 to 30% too narrow, by our tests.", "With spin–orbit coupling a gap in r²SCAN+rVV10 is usually too narrow, so it needn't be nearer the real one than the gap without."], "values": {"sites": {"Li1": {"Vzz_1e21_V_per_m2": 0.088, "asymmetry": 0.0, "isotope": "7Li", "quadrupole_coupling_size_MHz": 0.085, "highest_NQR_line_MHz": 0.043}, "Li2": {"Vzz_1e21_V_per_m2": -0.018, "asymmetry": 0.0, "isotope": "7Li", "quadrupole_coupling_size_MHz": 0.018, "highest_NQR_line_MHz": 0.009}, "Sb": {"Vzz_1e21_V_per_m2": 0.44, "asymmetry": 0.0, "Vzz_axis": "along c", "isotope": "121Sb", "quadrupole_coupling_size_MHz": 5.73, "highest_NQR_line_MHz": 1.72}, "Se": {"Vzz_1e21_V_per_m2": 47.9, "asymmetry": 0.07}}}, "structure": {"cell": {"a": 5.933, "c": 11.286}, "sites": [["Li", "2a", 0, 0, 0], ["Li", "4d", 0, 0.5, 0.25], ["Sb", "2b", 0, 0, 0.5], ["Se", "8i", 0.2417, 0.2417, 0.3713]], "relaxed_in": "r²SCAN+rVV10", "starting_structure": "a calculated one, made by putting other elements into a structure from the Materials Project or the Crystallography Open Database and relaxing it with the learned potential PET-OMat"}, "ground_state": {"method": "r²SCAN+rVV10", "program": "dft", "energy_above_hull_meV_per_atom": 14, "magnetic_order": "none"}, "notes_on_the_results": {"notes": ["By Löwdin's projections, Sb's p orbital along the axis of Vzz holds 0.85 electrons, and the two across it 0.86 each on average. These counts move charge from anions to cations, so they compare only between sites with like neighbours, and to about 0.03 electron. In our tests an imbalance of under 0.2 electron followed the gradient poorly."]}, "run_times": {"this_property": ["r²SCAN+rVV10 single point with electric field gradients (8 atoms, 200 k-points): 25 s on 4 vCPUs (Intel Xeon).", "r²SCAN+rVV10 single point (8 atoms, 200 k-points): 31 s on 4 vCPUs (Intel Xeon).", "Together these used 3.7 vCPU-minutes."]}}